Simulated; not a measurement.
{"formula": "Zr2TeSe", "space_group": "P4mm", "property": "Bader charges", "method": {"name": "r²SCAN, with Bader's analysis of the density", "program": "our DFT code", "known_error": "In our tests on over 100 crystals, our DFT code's and VASP's mean charges of an element differed by 0.01 e in the median, and by about 0.3 e at most, in perchlorates, where our DFT code's match a calculation with all the electrons."}, "notes": ["A Bader charge is not an oxidation state: in a salt it's usually smaller, and in an alloy it also counts how the atoms share the space.", "Our own script averages the atoms' charges, and gives any maximum of the density on a bond between two like atoms of a non-metal or metalloid to those atoms.", "Electrons between the atoms, as in an electride, count as an atom's unless the density has a maximum there.", "The values leave out spin–orbit coupling."], "structure": {"cell": {"a": 3.716, "c": 6.7}, "sites": [["Zr", "1a", 0, 0, 0], ["Zr", "1b", 0.5, 0.5, 0.2863], ["Te", "1a", 0, 0, 0.4779], ["Se", "1b", 0.5, 0.5, 0.871]], "relaxed_in": "r²SCAN", "starting_structure": "a calculated one from the Alexandria database"}, "values": {"mean_charges_e": {"Zr": 1.16, "Te": -1.06, "Se": -1.26}, "mean_basin_volumes_Å3": {"Zr": 17.2, "Te": 31.9, "Se": 26.3}}, "ground_state": {"method": "r²SCAN", "program": "our DFT code", "energy_above_hull_meV_per_atom": 105, "magnetic_order": "none"}, "run_times": {"this_property": ["Our DFT code, r²SCAN single point with Bader charges (4 atoms, 2,250 k-points): 49 s on 4 vCPUs (Intel Xeon)."]}}